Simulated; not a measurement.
{"formula": "MgAu14Ga", "space_group": "P4/mmm", "property": "orbital make-up of the electronic states", "method": {"name": "r²SCAN, with Löwdin's projections of the states", "program": "our DFT code", "known_error": "In our tests on 61 crystals, our DFT code and VASP agreed within 0.05 eV on a centre and 1 point on a share nine times in ten, but another choice of orbitals often changes a share by 10 to 60% of itself, and typically moves a centre by 0.1 eV, or by 0.3 for an early metal's d and 0.7 for a metal's p."}, "notes": ["Our DFT code projects the states on free atoms' orbitals, made orthogonal by Löwdin's method, and our own script averages over energy, so counts and shares are approximate.", "A shell's centre is the mean energy of the middle 80% of its filled states, over all its element's atoms, and its marks are the means around their 10% and 90% points. Its count includes its share of the bonds, so a formally empty shell has one too.", "Energies are from the Fermi level, and states are counted down to −12 eV, or −17 for Ga 4s and Ga 4p. A shell may have gaps between its marks, so its centre is a mean and needn't be a level. Weight in a distant band can pull a mark far out, and the centre too.", "Densities of states are of both spins, and are converged to about 5%, except beside narrow peaks and in dips. Those at the Fermi level are averaged over about 0.1 eV, so beside a steep edge they take in its tail.", "These states are calculated without spin–orbit coupling, which would split Au 5d."], "caution": "Some of these results are doubtful; see the notes after them.", "structure": {"cell": {"a": 5.81, "c": 8.227}, "sites": [["Mg", "1a", 0, 0, 0], ["Au", "1b", 0, 0, 0.5], ["Au", "1d", 0.5, 0.5, 0.5], ["Au", "2e", 0, 0.5, 0.5], ["Au", "2f", 0, 0.5, 0], ["Au", "8r", 0.25, 0.25, 0.2444], ["Ga", "1c", 0.5, 0.5, 0]], "relaxed_in": "r²SCAN", "starting_structure": "a calculated one from the Alexandria database"}, "values": {"filled_shells": {"Au 5d": {"electrons_per_atom": 9.8, "centre_eV": -4.51, "lower_mark_eV": -6.5, "upper_mark_eV": -2.5}, "Ga 4s": {"electrons_per_atom": 1.4, "centre_eV": -6.73, "lower_mark_eV": -9.6, "upper_mark_eV": -1.2}, "Ga 4p": {"electrons_per_atom": 2.5, "centre_eV": -4.36, "lower_mark_eV": -7.7, "upper_mark_eV": -0.5}}, "states_at_the_fermi_level_per_eV_per_atom": 0.33, "mean_states_per_eV_per_atom_in_ranges_from_the_fermi_level": {"−1.5 to 0 eV": 0.27, "−0.3 to 0 eV": 0.33, "0 to 0.3 eV": 0.29, "0 to 1.5 eV": 0.28}, "shares_at_the_fermi_level_percent": {"Au 5d": 29, "Ga 4p": 10, "Ga 4s": 3, "the rest": 58}, "states_at_the_fermi_level_per_eV_per_atom_of_its_element": {"Au 5d": 0.11, "Ga 4s": 0.15, "Ga 4p": 0.54}}, "ground_state": {"method": "r²SCAN", "program": "our DFT code", "energy_above_hull_meV_per_atom": 26, "magnetic_order": "none"}, "notes_on_the_results": {"notes": ["Within 1.5 eV of the Fermi level the density of states, per eV and atom and averaged over about 0.1 eV, is highest (0.34) at −0.15 eV. Within 1.5 eV of the Fermi level it is lowest (0.19) at −0.85 eV.", "The rest of the states lies in shells that aren't named, such as most elements' outer s, or in no orbital, as between the atoms. At the Fermi level it is so large that the named shells are a poor description. Most metals' empty p shells aren't projected on, so their neighbours' counts and shares take in part of that weight."]}, "run_times": {"this_property": ["Our DFT code, r²SCAN single point with density of states (16 atoms, 180 k-points, 1,152-point k-mesh for the density of states): 60 s on 16 vCPUs (Intel Xeon)."]}}